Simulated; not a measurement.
{"formula": "SrLaON", "space_group": "R3m", "property": "band gap under pressure", "method": {"name": "r²SCAN, from cells of slightly less and more volume with the shape and atoms relaxed, at 0 K", "program": "dft", "known_error": "In our tests of r²SCAN on nine mostly stiff crystals without moments, the gap's dE/d ln V was on average 1.0 eV from the measured one and its dE/dP 7 meV per GPa, though a soft crystal's error per GPa can be many times that."}, "notes": ["The remaining notes are on the crystal's structure and ground state.", "The gap in r²SCAN is typically 20 to 30% too narrow, by our tests."], "structure": {"cell": {"a": 3.722, "c": 18.144}, "sites": [["Sr", "3a", 0, 0, 0], ["La", "3a", 0, 0, 0.4969], ["O", "3a", 0, 0, 0.2518], ["N", "3a", 0, 0, 0.7624]], "relaxed_in": "r²SCAN", "starting_structure": "a calculated one from the Alexandria database"}, "values": {"gap_slope_with_pressure_meV_per_GPa": -30.8, "gap_slope_with_log_volume_eV": 3.18, "least_direct_gap_slope_with_log_volume_eV": 3.27, "hydrostatic_bulk_modulus_GPa": 104}, "ground_state": {"method": "r²SCAN", "program": "dft", "energy_above_hull_meV_per_atom": 29, "band_gap_eV": 1.96, "magnetic_order": "none"}, "notes_on_the_results": {"notes": ["With 2% less and more volume (steps of 0.02 in ln V), and the shape and atoms relaxed, the pressure changes by +2.16 and −1.98 GPa, which is a bulk modulus of 104 GPa. Each 1% of volume changes a by 0.31% and c by 0.38%.", "The r²SCAN gap changes by −68 meV when squeezed and by +59 meV when stretched, so dE/d ln V is 3.18 eV and dE/dP is −30.8 meV per GPa.", "The least direct gap changes by −70 meV when squeezed and by +61 meV when stretched, so its dE/d ln V is 3.27 eV and its dE/dP is −31.6 meV per GPa."]}, "run_times": {"this_property": ["r²SCAN relaxation in a fixed cell, 5 runs (4 atoms, 500 k-points): from 9 s (1 step) to 15 s (4 steps) on 4 vCPUs (AMD EPYC), summing to 58 s.", "r²SCAN single point with band energies, 3 runs (4 atoms, 108 k-points, bands at 36 k-points): 6 s each on 4 vCPUs (AMD EPYC), summing to 18 s.", "Together these used 5.1 vCPU-minutes."]}}